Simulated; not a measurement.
{"formula": "C7H4Cu2N6", "space_group": "P2_12_12_1", "property": "effective masses", "method": {"name": "r²SCAN+rVV10 without spin–orbit coupling or phonons, as the bare bands' conductivity masses, averaged over each edge's carriers at 300 K", "program": "The DFT code and BoltzTraP2 26.3.1"}, "notes": ["A carrier's mass is the harmonic mean over directions.", "The distance to the next band is the least at one k-point, among the states within 0.1 eV of the edge.", "A density-of-states mass gives the effective density of states at 300 K, and can lie under the conductivity mass where a band isn't parabolic.", "Spin–orbit coupling splits a degenerate valence top, and can make the holes' density-of-states mass lighter.", "Values are capped at 50 mₑ. A heavier mass is only rough, and the interpolation's noise can make it far too light.", "Coordinates of k are in the reciprocal axes of the conventional cell.", "The remaining notes are on the crystal's structure and ground state.", "The gap in r²SCAN+rVV10 is typically 20 to 30% too narrow, by our tests."], "caution": "Some of these results are doubtful; see the notes after them.", "structure": {"cell": {"a": 4.383, "b": 10.853, "c": 16.941}, "sites": [["Cu", "4a", 0.0308, 0.1314, 0.4648], ["Cu", "4a", 0.0381, 0.6953, 0.6793], ["C", "4a", 0.0493, 0.4829, 0.2854], ["C", "4a", 0.0494, 0.1398, 0.0922], ["C", "4a", 0.0784, 0.6388, 0.8604], ["C", "4a", 0.1473, 0.0816, 0.2203], ["C", "4a", 0.1493, 0.5425, 0.4186], ["C", "4a", 0.1438, 0.0778, 0.882], ["C", "4a", 0.2053, 0.4619, 0.3556], ["N", "4a", 0.0208, 0.2039, 0.7023], ["N", "4a", 0.0626, 0.1787, 0.5742], ["N", "4a", 0.1962, 0.1608, 0.1608], ["N", "4a", 0.2241, 0.2837, 0.6752], ["N", "4a", 0.2318, 1.0014, 0.416], ["N", "4a", 0.2504, 0.2691, 0.5987], ["H", "4a", 0.0771, 0.4236, 0.2343], ["H", "4a", 0.0952, 0.204, 0.0447], ["H", "4a", 0.2393, 0.4686, 0.9754], ["H", "4a", 0.2307, 0.9018, 0.7746]], "relaxed_in": "r²SCAN+rVV10", "starting_structure": "a measured one from the Crystallography Open Database"}, "values": {"electron_mass_mₑ": 24, "electron_masses_by_direction_mₑ": {"along a": 16, "along b": 18, "along c": "over 50"}, "electron_density_of_states_mass_mₑ": 18, "effective_density_of_conduction_states_at_300_K_per_cm3": 2e+21, "conduction_bottom_at": "zone-boundary point k = (0, 0.5, 0.5)", "distance_to_the_next_conduction_band_eV": 0.0, "hole_mass_mₑ": 19, "hole_masses_by_direction_mₑ": {"along c": 13, "along b": 15, "along a": "over 50"}, "hole_density_of_states_mass_mₑ": 17, "effective_density_of_valence_states_at_300_K_per_cm3": 1.8e+21, "valence_top_at": "zone-boundary point k = (0.5, 0, 0)", "distance_to_the_next_valence_band_eV": 0.0}, "ground_state": {"method": "r²SCAN+rVV10", "program": "dft", "energy_above_hull_meV_per_atom": 278, "magnetic_order": "none"}, "notes_on_the_results": {"notes": ["Electrons, whose edge lies at the zone-boundary point k = (0, 0.5, 0.5): 15.9 mₑ along a, 17.8 along b and 190 along c, with a harmonic mean of 24.1. Their density-of-states mass, with all bands and valleys, is 18.4 mₑ. Two bands meet at the edge, to within 5 meV.", "Holes, whose edge lies at the zone-boundary point k = (0.5, 0, 0): 12.6 mₑ along c, 15.3 along b and 85 along a, with a harmonic mean of 19.1. Their density-of-states mass, with all bands and valleys, is 17.2 mₑ. Two bands meet at the edge, to within 5 meV.", "HSE06 puts the conduction bottom at zone-boundary point k = (0.5, 0, 0), so the electrons' masses may differ from these.", "The gap of these bands, 1.78 eV, is well under HSE06's with spin–orbit coupling, 3.00, so their edges may be other states than the real ones, or have other shapes.", "The remaining notes are on the crystal's structure and ground state.", "Its volume ends 5% smaller than in the measured structure from which it began."], "on_the_method": {"known_error": "We have no test on bands as narrow as its electrons' and holes', whose masses depend strongly on the functional, and whose real carriers often hop as small polarons."}}, "run_times": {"this_property": ["r²SCAN+rVV10 single point with band energies, 6 runs (76 atoms, 16 k-points): from 11 s (bands at 2 k-points) to 6.3 min (bands at 320 k-points) on 16 vCPUs, summing to 16 min.", "BoltzTraP2, band interpolation and Boltzmann transport (76 atoms, 12 bands, 256 irreducible k-points): 3 s on 4 vCPUs (AMD EPYC).", "Together these used 4.3 vCPU-hours."]}}